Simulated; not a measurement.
{"formula": "CdBe4Te5", "space_group": "I-4m2", "property": "surface energy and band edges", "of": {"face": "(0 0 1)", "termination": "half a plane of Cd, with Te at 1.89 Å beneath it as cut"}, "method": {"name": "r²SCAN+rVV10 on a slab, with HSE06 for the band edges that are marked so", "program": "dft", "known_error": "In our tests on ten faces, ionisation energies were on average 0.4 eV off in HSE06 and 0.8 in r²SCAN, and up to 1.1 and 1.7 too low (MgO), and seven faces' affinities 0.3 and 0.4 eV off on average, and up to 0.9 and 1.2; the surface energy is untested."}, "notes": ["The band edges are the crystal's own, and leave out the face's states in the gap.", "The cut leaves half of one plane on each side, and a face that ends in a whole plane can have very different values.", "The cut breaks 12.1 Cd–Te (2.78 Å) bonds per nm², for the two new faces together.", "The slab is bare and stoichiometric. A learned potential (PET-OMat) chose its cut and starting positions, from which r²SCAN+rVV10 relaxed it, with its middle held. A reconstruction may have been missed.", "The remaining notes are on the crystal's structure and ground state.", "The gap in r²SCAN+rVV10 is typically 20 to 30% too narrow, by our tests.", "With spin–orbit coupling a gap in r²SCAN+rVV10 is usually too narrow, so it needn't be nearer the real one than the gap without."], "caution": "Some of these results are doubtful; see the notes after them.", "values": {"surface_energy_J_per_m2": 0.8, "ionisation_energy_eV": 4.17, "electron_affinity_eV": 2.07, "ionisation_energy_hse06_eV": 4.28, "electron_affinity_hse06_eV": 1.81, "gap_at_face_eV": 1.6, "empty_surface_states_below_conduction_bottom_eV": 0.49, "tensile_surface_stress_averaged_over_directions_N_per_m": -0.7, "outer_atoms_move_out_from_slab_middle_A": {"Cd": -1.03}}, "structure": {"cell": {"a": 4.074, "c": 29.612}, "sites": [["Cd", "2a", 0, 0, 0], ["Be", "4e", 0, 0, 0.2033], ["Be", "4e", 0, 0, 0.3905], ["Te", "2c", 0, 0.5, 0.25], ["Te", "4f", 0, 0.5, 0.0637], ["Te", "4f", 0, 0.5, 0.6565]], "relaxed_in": "r²SCAN+rVV10", "starting_structure": "a calculated one, made by putting other elements into a structure from the Materials Project or the Crystallography Open Database and relaxing it with the learned potential PET-OMat", "slab": {"atoms": 40, "thickness_A": 29.6, "surface_cell": {"a": 5.76, "b": 5.76, "gamma": 90.0}}}, "ground_state": {"method": "r²SCAN+rVV10", "program": "dft", "energy_above_hull_meV_per_atom": 34, "magnetic_order": "none"}, "notes_on_the_results": {"notes": ["Relaxing moves Cd atoms by up to 1.0 Å, so the values are of a face that has rearranged, and may no longer end as it was cut.", "The values leave out spin–orbit coupling, which takes the crystal's gap from 2.10 to 1.85 eV, and can move both band edges."]}, "run_times": {"this_property": ["The learned potential PET-OMat, first guess at the structure, which DFT may not use (10 atoms): 21 s on 4 vCPUs (AMD EPYC).", "The learned potential PET-OMat, screening and relaxations of candidate slabs, 4 runs (at most 128 atoms): from 35 s (1 face) to 6.8 min (14 faces) on 16 vCPUs, summing to 10 min.", "r²SCAN+rVV10 relaxation in a fixed cell (50 atoms, 3 k-points, cell with vacuum, 4 steps): 2.4 min on 4 vCPUs (Intel Xeon Platinum 8488C).", "r²SCAN+rVV10 relaxation in a fixed cell (80 atoms, 3 k-points, cell with vacuum, 5 steps): 53 s on 16 vCPUs (AMD EPYC).", "r²SCAN+rVV10 single point, 7 runs: from 10 s (10 atoms, 60 k-points) to 2.0 min (10 atoms, 952 k-points) on 4 vCPUs, summing to 5.3 min.", "r²SCAN+rVV10 single point, 2 runs (cell with vacuum): 45 s (80 atoms, 4 k-points) and 2.5 min (50 atoms, 56 k-points) on 16 vCPUs (AMD EPYC).", "r²SCAN+rVV10 single point with band energies, 3 runs (cell with vacuum): from 49 s (40 atoms, 16 k-points, bands at 28 k-points) to 3.5 min (90 atoms, 5 k-points, bands at 15 k-points) on 16 vCPUs (AMD EPYC), summing to 6.3 min.", "r²SCAN+rVV10 single point with band energies (10 atoms, 49 k-points, bands at 1 k-point): 8 s on 4 vCPUs (AMD EPYC).", "HSE06 single point with band energies (10 atoms, 49 k-points, bands at 3 k-points): 20 s on 16 vCPUs (AMD EPYC).", "r²SCAN+rVV10 single point, 7 runs (cell with vacuum): from 17 s (50 atoms, 3 k-points) to 2.2 min (50 atoms, 56 k-points) on 16 vCPUs (AMD EPYC), summing to 5.0 min.", "r²SCAN+rVV10 single point, 2 runs (20 atoms, cell with vacuum): 16 s (9 k-points) and 36 s (16 k-points) on 4 vCPUs (AMD EPYC).", "HSE06 single point, 3 runs (cell with vacuum): from 28 s (20 atoms, 9 k-points) to 2.8 min (60 atoms, 3 k-points) on 16 vCPUs (AMD EPYC), summing to 5.7 min.", "r²SCAN+rVV10 relaxation in a fixed cell, 4 runs (cell with vacuum): from 15 s (20 atoms, 9 k-points, 6 steps) to 80 s (90 atoms, 4 k-points, 5 steps) on 16 vCPUs (AMD EPYC), summing to 2.8 min.", "r²SCAN+rVV10 single point with band energies (10 atoms, 25 k-points, bands at 1 k-point): 7 s on 4 vCPUs (Intel Xeon 6975P-C).", "Together these used 9.8 vCPU-hours.", "These runs were for 5 cuts of its faces together."]}}